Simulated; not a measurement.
{"formula": "Tl3TbEr2Se6", "space_group": "C2/m", "property": "band gap", "method": {"name": "HSE06, without phonons or spin–orbit coupling, but for the values that name the coupling", "program": "our DFT code", "known_error": "In our tests on six semiconductors with 4f electrons in the core, HSE06's gap was narrower than the measured one, mostly an edge of absorption, by 0.35 eV on average and by up to 0.6."}, "notes": ["HSE06's band edges were sought on its k-mesh, at points where the ground state's bands lie at or near their edges, and where its own levels pointed to a narrower gap. So a place that symmetry doesn't fix is usually taken from those bands, and is only rough.", "Real 4f levels can lie within the gap, and absorb light below it.", "Coordinates of k are in the reciprocal axes of the conventional cell.", "The remaining notes are on the crystal's structure and ground state.", "Tb and Er are calculated as trivalent, with their 4f electrons held in the core, so those moments and levels are left out. Their PAW files are pslibrary's, regenerated with an added f projector that was set by agreement with VASP.", "The ground state's values with spin–orbit coupling are our DFT code's without it, plus the changes that VASP finds in r²SCAN, since our DFT code can't add it with our PAW files that hold 4f electrons in the core."], "caution": "The crystal's structure or ground state is in some doubt; see the notes after the results.", "structure": {"cell": {"a": 7.119, "b": 12.331, "c": 8.054, "beta": 107.13}, "sites": [["Tl", "2a", 0, 0, 0], ["Tl", "4g", 0, 0.3344, 0], ["Tb", "2d", 0, 0.5, 0.5], ["Er", "4h", 0, 0.1668, 0.5], ["Se", "4i", 0.2312, 0, 0.7041], ["Se", "8j", 0.2369, 0.3316, 0.7051]], "relaxed_in": "r²SCAN+rVV10", "starting_structure": "a calculated one from the Alexandria database"}, "values": {"band_gap_eV": 1.67, "gap_type": "indirect", "valence_top_at": "zone-boundary point k = (0, 0, 0.5)", "conduction_bottom_at": "near k = (0.56, 0.31, −0.51)", "least_direct_gap_eV": 2.15, "least_direct_gap_at": "zone-boundary point k = (0, 0, 0.5)", "band_gap_with_spin_orbit_eV": 1.56, "least_direct_gap_with_spin_orbit_eV": 1.92}, "ground_state": {"method": "r²SCAN+rVV10", "program": "our DFT code", "energy_above_hull_meV_per_atom": 0, "band_gap_eV": 1.41, "band_gap_with_spin_orbit_eV": 1.3, "magnetic_order_without_4f_moments": "none"}, "notes_on_the_results": {"notes": ["The gap with spin–orbit coupling is HSE06's, less the 0.11 eV that the coupling takes from the gap in VASP's r²SCAN on this structure. That is only an estimate, and may be too wide, since VASP's band edges weren't searched for. The least direct gap with it is estimated in the same way. The coupling can't be added in our DFT code, since our PAW files with 4f electrons in the core are only scalar-relativistic.", "The remaining notes are on the crystal's structure and ground state.", "The ground state's band edges weren't searched for again with spin–orbit coupling, so its gap with that may be too wide."]}, "run_times": {"this_property": ["Our DFT code, HSE06 single point with band energies (12 atoms, 48 k-points, bands at 4 k-points): 2.4 min on 16 vCPUs (AMD EPYC)."]}}